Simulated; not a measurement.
{"material": "amorphous Mg₀.₉Ge₀.₁O₀.₆₇N₀.₂₉ on 4H-SiC", "family": "amorphous insulators on GaN and silicon carbide", "design": {"channel": "4H-SiC", "host": "Mg", "guest": "Ge", "share": 0.1, "nitrogen": 0.3}, "what": "one cell of amorphous Mg₀.₉Ge₀.₁O₀.₆₇N₀.₂₉", "formula": "Mg62Ge7N20O46", "method": "Quenched from the melt with the learned potential PET-MAD, which also gave the vibrations, and relaxed with its cell in r²SCAN (our DFT code). The gap with vibrations is from one snapshot, so its difference from the gap at rest is noisy. A gap is at Γ. It passes over one filled level for every 20 anions, and up to as many empty ones that are spread over fewer than ten atoms. The optical permittivity is from r²SCAN in VASP.", "check_against_measurements": {"summary": "Barriers for holes were compared with 18 photoemission values from three groups, mostly of simple oxides on GaN. A change of insulator within one group's values was 0.63 eV off, against 1.03 eV for predicting no change, but among the metal oxides alone it was hardly better than predicting no change. Barriers for electrons failed the same check (1.6 eV off, no better than no change), and oxynitrides, the interface's own dipole and the other properties are unchecked.", "properties": {"barrier for holes": {"bar": "missed, with an error in a change of 0.63 eV, where 0.5 was allowed and predicting no change gives 1.03", "least_change_taken_as_resolved": "0.65 eV"}}, "failed": {"barrier for electrons": "an error in a change of 1.63 eV, against a bar of 0.50 and 1.60 for predicting no change"}}, "known_limit": "Against 12 measured cases on GaN and SiC, ten of this method's conduction edges were within about 0.8 eV, as often high as low. MgO's was about 3 eV too low, and that of an oxide of Al and Ti 1.5 eV too high. So a change in the barrier for electrons between insulators was no better than predicting none.", "caveats": ["By our own rule, a cell is partly crystallised if its cations' strongest Bragg peak is over half a perfect crystal's. Glassy ones have 0.15 to 0.4 of it, and some lie between.", "The hybrid's gaps of these glasses can miss those of real films by about 2 eV either way. Silica's is 9.9 eV against a measured 8.9 (Afanas'ev and Stesmans, 2000), and MgO's barriers on GaN are 2.3 eV for holes and 0.1 for electrons, against a measured 1.2 and 2.8 (Supardan and colleagues, 2019)."], "quench_ps": 14.1, "partly_crystallised": false, "density_g_cm3": 3.055, "optical_permittivity_zz": 3.538, "gap_ev": {"r2scan": 2.241, "hse06": 2.98, "dielectric_dependent_pbe0": 3.957, "dielectric_dependent_pbe0_with_vibrations": 3.626}, "cations": {"Ge": {"anions_around": 4.0, "median_bond_angstrom": 1.825}, "Mg": {"anions_around": 4.226, "median_bond_angstrom": 2.028}}, "largest_force_left_ev_angstrom": 0.031, "structure_from_learned_potential": {"lattice_angstrom": [[11.82, 0.0, 0.0], [0.0, 11.82, 0.0], [0.0, 0.0, 11.82]], "sites_fractional": [["O", 0.3699, 0.2372, 0.999], ["Mg", 0.1349, 0.1531, 0.5364], ["O", 0.0746, 0.9027, 0.8602], ["O", 0.2593, 0.6036, 0.4868], ["Mg", 0.268, 0.2709, 0.8752], ["O", 0.7468, 0.2301, 0.75], ["Mg", 0.6492, 0.6599, 0.4432], ["Mg", 0.6705, 0.9309, 0.3261], ["Mg", 0.9232, 0.3551, 0.2689], ["O", 0.6847, 0.7948, 0.8473], ["Mg", 0.5186, 0.5903, 0.199], ["N", 0.7509, 0.5588, 0.826], ["N", 0.4905, 0.9521, 0.3326], ["N", 0.7915, 0.5937, 0.5491], ["Mg", 0.8943, 0.0689, 0.4261], ["O", 0.8785, 0.7653, 0.9511], ["Mg", 0.4113, 0.3971, 0.032], ["Mg", 0.5365, 0.1034, 0.4255], ["Mg", 0.1359, 0.0473, 0.8115], ["O", 0.0374, 0.2443, 0.3326], ["Ge", 0.0084, 0.4438, 0.0412], ["O", 0.1478, 0.6058, 0.2371], ["Ge", 0.8305, 0.1165, 0.8097], ["Mg", 0.4584, 0.0265, 0.6621], ["Mg", 0.9198, 0.5593, 0.6708], ["N", 0.7576, 0.0524, 0.9296], ["Mg", 0.8605, 0.7564, 0.5242], ["O", 0.1489, 0.3719, 0.8302], ["Mg", 0.0542, 0.7641, 0.7673], ["O", 0.3629, 0.305, 0.7336], ["N", 0.6083, 0.1123, 0.1065], ["O", 0.9034, 0.3927, 0.6865], ["Mg", 0.4058, 0.8181, 0.0334], ["Mg", 0.3231, 0.8208, 0.8227], ["O", 0.5614, 0.863, 0.0718], ["Mg", 0.3973, 0.0694, 0.9112], ["Mg", 0.6647, 0.5482, 0.6624], ["Mg", 0.2648, 0.1282, 0.0743], ["Mg", 0.4831, 0.0002, 0.1562], ["Mg", 0.9889, 0.6112, 0.3129], ["Mg", 0.0171, 0.1961, 0.9652], ["Mg", 0.3707, 0.6044, 0.9143], ["O", 0.6961, 0.8216, 0.4509], ["Mg", 0.4481, 0.4537, 0.7517], ["Mg", 0.0479, 0.8963, 0.46], ["Mg", 0.5238, 0.8317, 0.5199], ["O", 0.5008, 0.1739, 0.5853], ["Mg", 0.6005, 0.2838, 0.1763], ["O", 0.4953, 0.4219, 0.1721], ["O", 0.8914, 0.6998, 0.2113], ["N", 0.7219, 0.0862, 0.4187], ["Mg", 0.1793, 0.8883, 0.9948], ["O", 0.8028, 0.0111, 0.7056], ["O", 0.928, 0.1601, 0.097], ["O", 0.0777, 0.6005, 0.7242], ["Mg", 0.8251, 0.2687, 0.6069], ["N", 0.5391, 0.6575, 0.5997], ["Mg", 0.5663, 0.2418, 0.7314], ["Mg", 0.229, 0.4005, 0.6928], ["Mg", 0.0167, 0.3334, 0.4807], ["Mg", 0.639, 0.4886, 0.9634], ["Mg", 0.7766, 0.583, 0.1828], ["O", 0.2193, 0.7894, 0.6947], ["Mg", 0.3497, 0.2542, 0.5619], ["O", 0.0247, 0.737, 0.4279], ["O", 0.1898, 0.103, 0.2143], ["O", 0.5859, 0.3989, 0.6778], ["O", 0.4622, 0.7453, 0.8783], ["Mg", 0.7826, 0.1102, 0.1764], ["O", 0.2672, 0.371, 0.291], ["Mg", 0.9788, 0.7033, 0.0702], ["O", 0.3924, 0.7011, 0.1494], ["Mg", 0.3296, 0.9842, 0.3993], ["Mg", 0.9577, 0.0275, 0.6454], ["N", 0.175, 0.3253, 0.5517], ["N", 0.6812, 0.3149, 0.9722], ["Mg", 0.6043, 0.7329, 0.9819], ["O", 0.7102, 0.5462, 0.3322], ["Ge", 0.8033, 0.4847, 0.4414], ["O", 0.2789, 0.5083, 0.0314], ["Mg", 0.9221, 0.8632, 0.2293], ["N", 0.7737, 0.2676, 0.2367], ["N", 0.8895, 0.46, 0.1323], ["N", 0.0501, 0.8671, 0.1053], ["O", 0.9555, 0.1749, 0.5452], ["O", 0.005, 0.9878, 0.3218], ["O", 0.0472, 0.581, 0.9811], ["Mg", 0.1843, 0.7015, 0.3748], ["O", 0.2475, 0.8514, 0.3332], ["Mg", 0.0269, 0.1237, 0.2222], ["O", 0.3014, 0.5449, 0.7605], ["Mg", 0.206, 0.2236, 0.3266], ["N", 0.9479, 0.4658, 0.3965], ["Mg", 0.4282, 0.5872, 0.4919], ["Mg", 0.1532, 0.5338, 0.8641], ["Mg", 0.219, 0.6352, 0.643], ["O", 0.4844, 0.4854, 0.9099], ["N", 0.5529, 0.2562, 0.351], ["O", 0.255, 0.7422, 0.955], ["Ge", 0.6408, 0.1662, 0.9673], ["O", 0.1707, 0.1463, 0.9387], ["O", 0.7808, 0.9458, 0.1969], ["O", 0.2827, 0.138, 0.4482], ["O", 0.8958, 0.9258, 0.5235], ["N", 0.1195, 0.992, 0.5959], ["Mg", 0.4323, 0.3676, 0.3154], ["Mg", 0.6909, 0.9528, 0.0594], ["Ge", 0.8055, 0.7016, 0.8358], ["O", 0.4952, 0.6649, 0.3571], ["Mg", 0.9502, 0.9154, 0.9694], ["O", 0.4125, 0.4141, 0.4806], ["Ge", 0.7064, 0.2388, 0.3706], ["Mg", 0.1965, 0.4558, 0.1717], ["Mg", 0.7265, 0.9573, 0.5607], ["N", 0.7396, 0.3445, 0.4824], ["N", 0.98, 0.1388, 0.7997], ["N", 0.3364, 0.9732, 0.0464], ["Mg", 0.2372, 0.6595, 0.1022], ["Mg", 0.2438, 0.4427, 0.4436], ["Mg", 0.4139, 0.7936, 0.2871], ["N", 0.583, 0.9172, 0.6577], ["Mg", 0.5577, 0.7612, 0.7347], ["N", 0.3131, 0.9956, 0.7692], ["Mg", 0.1543, 0.9365, 0.2245], ["Mg", 0.8249, 0.3104, 0.0698], ["Mg", 0.6693, 0.9577, 0.7957], ["O", 0.9355, 0.3447, 0.9295], ["Ge", 0.2483, 0.9309, 0.6425], ["Mg", 0.7959, 0.3837, 0.8263], ["O", 0.5469, 0.1178, 0.8482], ["Mg", 0.564, 0.3443, 0.517], ["Mg", 0.0129, 0.3116, 0.7717], ["O", 0.643, 0.6081, 0.0821], ["O", 0.8924, 0.7386, 0.7154], ["O", 0.3653, 0.919, 0.5483]]}, "structure_after_r2scan": {"lattice_angstrom": [[12.079, -0.046, -0.045], [-0.046, 11.565, 0.085], [-0.045, 0.085, 11.795]], "sites_fractional": [["O", 0.3652, 0.2311, 0.9994], ["Mg", 0.1342, 0.1606, 0.5306], ["O", 0.0809, 0.8972, 0.8679], ["O", 0.2659, 0.6066, 0.49], ["Mg", 0.2633, 0.2607, 0.8736], ["O", 0.7526, 0.228, 0.745], ["Mg", 0.6478, 0.6624, 0.443], ["Mg", 0.6723, 0.9326, 0.3287], ["Mg", 0.926, 0.3721, 0.2534], ["O", 0.6845, 0.7716, 0.8363], ["Mg", 0.5233, 0.5962, 0.2043], ["N", 0.815, 0.5531, 0.8488], ["N", 0.4933, 0.9487, 0.3365], ["N", 0.7935, 0.5957, 0.5557], ["Mg", 0.8882, 0.069, 0.42], ["O", 0.8683, 0.7868, 0.9656], ["Mg", 0.3833, 0.3924, 0.0481], ["Mg", 0.5426, 0.1013, 0.4262], ["Mg", 0.1337, 0.0453, 0.8107], ["O", 0.0747, 0.3014, 0.235], ["Ge", 0.9074, 0.4991, 0.968], ["O", 0.1426, 0.6016, 0.2443], ["Ge", 0.8317, 0.1111, 0.8112], ["Mg", 0.4569, 0.0275, 0.6639], ["Mg", 0.9221, 0.5615, 0.6795], ["N", 0.7542, 0.0445, 0.9276], ["Mg", 0.8564, 0.7611, 0.5256], ["O", 0.139, 0.359, 0.8326], ["Mg", 0.0646, 0.7618, 0.7701], ["O", 0.3538, 0.3017, 0.7332], ["N", 0.6167, 0.0986, 0.1107], ["O", 0.9262, 0.3926, 0.6496], ["Mg", 0.4101, 0.8086, 0.0351], ["Mg", 0.3202, 0.8284, 0.8303], ["O", 0.566, 0.8509, 0.068], ["Mg", 0.4011, 0.0686, 0.9122], ["Mg", 0.6594, 0.5477, 0.6503], ["Mg", 0.2659, 0.1164, 0.0745], ["Mg", 0.4898, 0.9899, 0.1541], ["Mg", 0.99, 0.6187, 0.3205], ["Mg", 0.0214, 0.2083, 0.9573], ["Mg", 0.3622, 0.6039, 0.9099], ["O", 0.6981, 0.8233, 0.4546], ["Mg", 0.4463, 0.4409, 0.7686], ["Mg", 0.0476, 0.905, 0.4654], ["Mg", 0.5249, 0.8388, 0.5142], ["O", 0.5028, 0.1809, 0.5846], ["Mg", 0.603, 0.2656, 0.1757], ["O", 0.5059, 0.4185, 0.1614], ["O", 0.8943, 0.702, 0.2154], ["N", 0.7201, 0.0861, 0.4273], ["Mg", 0.1829, 0.8819, 0.0039], ["O", 0.8058, 0.005, 0.7061], ["O", 0.9279, 0.1498, 0.0794], ["O", 0.0827, 0.595, 0.7258], ["Mg", 0.8301, 0.2648, 0.5976], ["N", 0.5417, 0.6566, 0.5971], ["Mg", 0.5799, 0.2302, 0.7281], ["Mg", 0.2217, 0.399, 0.6955], ["Mg", 0.0167, 0.3685, 0.5117], ["Mg", 0.6004, 0.4576, 0.0213], ["Mg", 0.7757, 0.5902, 0.185], ["O", 0.223, 0.7912, 0.6981], ["Mg", 0.3485, 0.2578, 0.5623], ["O", 0.0308, 0.7443, 0.4276], ["O", 0.1953, 0.0996, 0.2171], ["O", 0.6004, 0.4011, 0.7154], ["O", 0.4591, 0.7441, 0.8753], ["Mg", 0.7909, 0.1024, 0.1706], ["O", 0.2876, 0.3817, 0.2836], ["Mg", 0.9821, 0.7119, 0.0765], ["O", 0.3917, 0.6912, 0.154], ["Mg", 0.3322, 0.9896, 0.396], ["Mg", 0.958, 0.0301, 0.6433], ["N", 0.178, 0.3338, 0.5443], ["N", 0.677, 0.3062, 0.9793], ["Mg", 0.6002, 0.7201, 0.9731], ["O", 0.7112, 0.5513, 0.334], ["Ge", 0.8028, 0.4872, 0.444], ["O", 0.2471, 0.4913, 0.0366], ["Mg", 0.9274, 0.8669, 0.2358], ["N", 0.7925, 0.2577, 0.2422], ["N", 0.8704, 0.467, 0.11], ["N", 0.0542, 0.8703, 0.1131], ["O", 0.9608, 0.1796, 0.5274], ["O", 0.0077, 0.0036, 0.3221], ["O", 0.0276, 0.5908, 0.9672], ["Mg", 0.1848, 0.7032, 0.3796], ["O", 0.253, 0.8508, 0.3333], ["Mg", 0.0351, 0.1384, 0.2053], ["O", 0.3007, 0.5384, 0.7659], ["Mg", 0.2173, 0.2327, 0.3128], ["N", 0.9417, 0.4671, 0.3915], ["Mg", 0.4303, 0.588, 0.4943], ["Mg", 0.1487, 0.5236, 0.879], ["Mg", 0.2229, 0.6338, 0.6476], ["O", 0.4691, 0.4815, 0.9284], ["N", 0.5607, 0.2554, 0.3454], ["O", 0.2559, 0.7326, 0.9605], ["Ge", 0.6416, 0.1528, 0.969], ["O", 0.165, 0.1385, 0.9454], ["O", 0.7847, 0.9392, 0.2047], ["O", 0.2806, 0.1444, 0.4442], ["O", 0.8971, 0.9284, 0.5211], ["N", 0.12, 0.9973, 0.6012], ["Mg", 0.4449, 0.3715, 0.3121], ["Mg", 0.7019, 0.932, 0.0621], ["Ge", 0.8208, 0.713, 0.8435], ["O", 0.4975, 0.663, 0.3583], ["Mg", 0.9614, 0.9317, 0.9768], ["O", 0.4201, 0.4127, 0.4804], ["Ge", 0.7124, 0.2396, 0.3715], ["Mg", 0.1653, 0.4392, 0.1861], ["Mg", 0.7261, 0.9608, 0.5622], ["N", 0.7323, 0.3483, 0.4867], ["N", 0.9776, 0.1376, 0.7979], ["N", 0.3429, 0.9648, 0.0449], ["Mg", 0.2407, 0.6457, 0.1127], ["Mg", 0.2557, 0.4458, 0.4377], ["Mg", 0.4099, 0.7909, 0.291], ["N", 0.5821, 0.9203, 0.6564], ["Mg", 0.5495, 0.7606, 0.7298], ["N", 0.3135, 0.0031, 0.7699], ["Mg", 0.1516, 0.9375, 0.2344], ["Mg", 0.827, 0.3027, 0.0655], ["Mg", 0.6724, 0.9486, 0.7942], ["O", 0.9181, 0.3496, 0.9135], ["Ge", 0.2496, 0.9368, 0.6433], ["Mg", 0.7443, 0.3784, 0.8281], ["O", 0.5475, 0.1148, 0.8499], ["Mg", 0.5636, 0.3351, 0.5108], ["Mg", 0.999, 0.3159, 0.7687], ["O", 0.6414, 0.6064, 0.0863], ["O", 0.903, 0.7467, 0.723], ["O", 0.3632, 0.926, 0.549]]}, "run_times": ["r²SCAN and HSE06 on the channel's crystal in our DFT code (8 atoms): 8 s on 16 vCPUs (Intel Xeon).", "melt, quench and vibrations of the glass with PET-MAD, 6 runs (135 atoms): 2,316 to 2,453 s each on 4 vCPUs (AMD EPYC).", "r²SCAN relaxation of the glass in our DFT code, 6 runs (135 atoms): 157 to 928 s each on 16 vCPUs (Intel Xeon).", "levels of the glass in our DFT code, once with HSE06 and twice with dielectric-dependent PBE0, 6 runs (135 atoms): 361 to 932 s each on 16 vCPUs (AMD EPYC, Intel Xeon).", "melt and quench of the insulator on the channel with PET-MAD, 10 runs (306 atoms): 830 to 3,244 s each on 16 vCPUs (AMD EPYC, Intel Xeon).", "r²SCAN relaxation of the stack in our DFT code, 10 runs (402 atoms): 279 to 950 s each on 16 vCPUs (AMD EPYC, Intel Xeon)."]}